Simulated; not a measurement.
{"formula": "NiRh2F11", "space_group": "Iba2", "property": "magnetic ground state among collinear orders", "method": {"name": "r²SCAN+U+rVV10 (U = 2.4 eV on Ni)", "program": "dft", "known_error": "On oxides and halides with a U in our tests, it told rightly whether a magnet has a net moment or is an antiferromagnet in 158 of 184, missed measured ordered moments by 0.3 μB on average, and gave an order to 10 of 11 that really have none. Its competing phases and elements may have used any of our builds. Put on one zero, their energies agreed within 0.13 meV per atom in nine of ten, but about one magnetic run in fifty ended in another state."}, "notes": ["The moments are spins alone, and a site's is that within a sphere whose radius is about 0.4 of its atom's shortest bond. That holds only a third to three quarters of a 4d or 5d ion's spin.", "A label such as F1 counts that element's sites, in the structure's order.", "With a U, an order of the d orbitals can distort a crystal far more than it really does."], "caution": "Some of these results are doubtful; see the notes after them.", "values": {"magnetic_order": "ferromagnetic", "kind_of_order_is_decided_in_this_method": false, "net_moment_μB_per_formula_unit": 5.0, "magnetisation_T": 0.31, "site_moments_μB": {"Ni": 1.76, "Rh": 0.74, "F1": 0.06, "F4": 0.05, "F2": 0.16, "F3": 0.17, "F6": 0.1, "F5": 0.06}, "list_of_orders": [{"order": "parallel spins", "energy_meV_per_magnetic_atom": 0}, {"order": "spins opposed in none of the Ni–Rh pairs at 3.09 Å, none at 3.86 Å, all at 4.95 Å and all of the Rh–Rh pairs at 5.46 Å", "energy_meV_per_magnetic_atom": 0.9}, {"order": "spins opposed in all of the Ni–Rh pairs at 3.09 Å, none at 3.86 Å, none at 4.95 Å and all of the Rh–Rh pairs at 5.46 Å", "energy_meV_per_magnetic_atom": 4.4}, {"order": "Ni opposed to Rh (spins opposed in all of the Ni–Rh pairs at 3.09 Å, all at 3.86 Å, all at 4.95 Å and none of the Rh–Rh pairs at 5.46 Å)", "energy_meV_per_magnetic_atom": 6.7}]}, "structure": {"cell": {"a": 7.462, "b": 10.775, "c": 9.412}, "sites": [["Ni", "4a", 0, 0, 0], ["Rh", "8c", 0.1902, 0.4073, 0.1899], ["F", "4b", 0, 0.5, 0.2904], ["F", "8c", 0.0471, 0.3854, 0.0342], ["F", "8c", 0.1109, 0.2626, 0.2698], ["F", "8c", 0.1201, 0.1617, 0.5786], ["F", "8c", 0.1511, 0.0714, 0.8511], ["F", "8c", 0.2037, 0.0576, 0.1238]], "relaxed_in": "r²SCAN+U+rVV10 (U = 2.4 eV on Ni)", "starting_structure": "a calculated one from the Alexandria database"}, "ground_state": {"method": "r²SCAN+U+rVV10", "program": "dft", "energy_above_hull_meV_per_atom": 83}, "notes_on_the_results": {"notes": ["By their coarse meshes of k-points, the list's energies can be several meV off.", "The crystal's relaxation began in space group Ibam with 28 atoms in the primitive cell, and didn't keep that symmetry.", "The magnetic order is undecided, since the lowest states are too close to rank with confidence. One of them has opposed spins and no net moment, and the values are for another. The pairs that F bridges at over 140° are Ni–F–Rh at 3.86 Å (164°).", "This is the lowest state found from 47 collinear starts. The list's distances and energies, per Ni or Rh atom, are from rougher runs with fewer k-points, on one structure close to the final one. The list leaves out further states, from +5.6 up.", "Parallel spins gain 281 meV per Ni or Rh atom by a distortion that changes the crystal's symmetry, to which an opposed order led.", "The electrons with a U may settle in several states, and this is the lowest that a search found in this cell. The orbitals with a U have less symmetry than the starting structure, and the atoms were free to follow.", "The crystal has moments on Rh, which has no U, and in our tests on such compounds so narrow a gap in r²SCAN+U+rVV10 was typically a seventh of HSE06's.", "The ground state leaves out spin–orbit coupling, which is strong on Rh, and can change or remove the moments, and with them the order and any gap."]}}